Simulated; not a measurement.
{"material": "R-3m HgIn(01-12) on Pm-3m TmMg(100)", "family": "joints between two conductors", "design": {"substrate": "TmMg", "film": "HgIn", "fit": 1}, "method": "One abrupt interface between two stoichiometric slabs in vacuum, at 0 K, with the film strained to the substrate. Each crystal was relaxed beforehand in r²SCAN+rVV10 in VASP. The learned potential PET-MAD ranked its faces and endings, and with D3 chose the arrangement, and but for a ferromagnet set the film's thinning and inner displacements and each slab's far face, which DFT holds as they are. r²SCAN+rVV10 in our DFT code (PAW, 480 eV, dipole correction) relaxed up to 6 Å on each side of the interface, and the same atoms of each slab alone, for up to three pairs of endings. The values are those of the pair with the highest work of separation less what its two cuts cost in the potential.", "check_against_measurements": {"summary": "The works were compared with published values for 30 pairs. The 6 pairs of solid elements, whose values rest on estimated surface energies, were 0.27 J/m² off (root mean square), but the 24 of a metal on a carbide, nitride or boride, mostly measured as liquid drops and then raised by 28% (the median by which the solid metals' calculated surface energies exceed their liquids' measured surface tensions), were 1.3 J/m² too high on average, and their differences hardly beat predicting none (1.15 against 1.26 J/m²). The work functions of 41 faces, nearly all of elements, were 0.31 eV off, and 0.11 eV too low on average. Works between other compounds, and the distance, are unchecked. About a fifth of the library was added after this comparison: most of its magnets, ordered alloys and semimetals, every crystal of over 24 atoms, and those with Pr, Nd or a noble gas.", "properties": {"work of separation": {"bar": "missed, with an error in a change of 1.18 J/m², against a bar of 0.45 and 1.44 for predicting no change", "least_change_taken_as_resolved": "1.45 J/m²"}, "contact potential": {"bar": "missed, with an error in a change of 0.41 eV, against a bar of 0.30 and 0.82 for predicting no change", "least_change_taken_as_resolved": "0.45 eV"}}}, "known_limit": "Where our DFT code holds a lanthanide's 4f shell in the core, it uses pslibrary's PAW files with an added f projector. That projector was set by agreement with VASP, so a repeat in VASP isn't wholly independent. Where a line on other endings gives only their values, their warnings weren't printed. Such an ending may have a field, charge in its bands, next to no gap or rearranged atoms, as about half of those in a test of junctions did.", "warnings": ["The 4f electrons of Tm are held in the core, as for a trivalent atom.", "Nothing tests whether the two crystals would react, or whether this interface could be grown. Other faces, endings or oxygen contents can give very different values."], "caution": "Some of these results are doubtful; see the notes after them.", "substrate": {"formula": "TmMg", "space_group": "Pm-3m", "lattice_lengths_A": [3.736, 3.736, 3.736], "face": "(100)", "cells_in_the_ending": 1, "outer_planes_before_relaxing": "Tm, Mg at 1.9 Å", "bare_work_function_eV": 3.14}, "film": {"formula": "HgIn", "space_group": "R-3m", "lattice_lengths_A": [3.67, 3.67, 12.975], "face": "(01-12)", "cells_in_the_ending": 1, "outer_planes_before_relaxing": "HgIn, HgIn at 2.9 Å", "bare_work_function_eV": 4.02}, "fit": "3 cells of HgIn(01-12) on 4 of TmMg(100), with [2-1-10] along [010], in 55.8 Å² and 62 atoms; the film is strained by +3.4% and +1.8% in the plane and −2.8% along its normal", "values": {"work_of_separation_J_per_m2": 2.57, "shortest_distance_across_A": 3.01, "contact_potential_eV": 0.88}, "standard_errors": {}, "definitions": {"work_of_separation_J_per_m2": "The energy to part the interface into two relaxed slabs, with the film still strained.", "shortest_distance_across_A": "The shortest distance between an atom of the substrate and one of the film.", "contact_potential_eV": "The film's work function less the substrate's, on the bare faces that join."}, "search": ["the learned potential PET-MAD, with D3's dispersion, relaxed 32 placings of 2 pairs of endings, and has a work of separation of 2.53 J/m² for this one", "TmMg ends, before relaxing and in one cell of its face, in Tm, Mg at 1.9 Å", "HgIn ends, before relaxing and in one cell of its face, in HgIn, HgIn at 2.9 Å", "the potential has no spin, and was given Y in place of Tm"], "other_endings": ["in the same DFT with TmMg ending in Mg, Tm at 1.9 Å, which ranks 0.97 J/m² behind: contact potential +0.47 eV and work of separation 1.60 J/m²"], "bonding": "shortest distance across 3.01 Å (Hg–Tm, the film's atom first); contacts within 1.17 times their covalent radii and 0.7 Å of both atoms' shortest: Hg–Tm 25.1 per nm² at 3.01–3.40 Å, In–Tm 10.7 per nm² at 3.15–3.37 Å", "structure": {"cell_A": [[3.736, 0.0, 0.0], [0.0, 14.944, 0.0], [0.0, 0.0, 40.32]], "symbols": "Mg Tm Mg Tm Mg Tm Mg Tm Mg Tm Mg Tm Mg Tm Mg Tm Mg Tm Mg Tm Mg Tm Mg Tm Mg Tm Mg Tm Mg Tm Mg Tm Hg In Hg In Hg In Hg In Hg In Hg In Hg In Hg In Hg In Hg In Hg In Hg In Hg In Hg In Hg In", "substrate_atoms": 32, "positions_from_the_learned_potential_A": [[1.87, 1.87, 6.84], [3.73, 0.0, 8.84], [1.87, 1.87, 10.78], [0.0, 0.0, 12.69], [1.87, 1.87, 14.56], [3.73, 0.0, 16.48], [1.87, 1.84, 18.39], [0.03, 0.08, 20.46], [1.87, 5.6, 6.84], [3.73, 3.74, 8.84], [1.87, 5.6, 10.78], [0.0, 3.74, 12.69], [1.87, 5.6, 14.56], [3.73, 3.72, 16.49], [1.86, 5.56, 18.37], [3.72, 3.69, 20.35], [1.87, 9.34, 6.84], [3.73, 7.47, 8.84], [1.87, 9.34, 10.78], [0.0, 7.47, 12.69], [1.87, 9.34, 14.56], [3.73, 7.47, 16.5], [1.86, 9.33, 18.4], [3.7, 7.42, 20.3], [1.87, 13.08, 6.84], [3.73, 11.21, 8.84], [1.87, 13.08, 10.78], [0.0, 11.21, 12.69], [1.87, 13.08, 14.56], [3.73, 11.23, 16.52], [1.88, 13.16, 18.43], [3.73, 11.24, 20.3], [2.64, 6.96, 33.48], [0.78, 9.46, 33.2], [0.79, 11.11, 30.63], [2.67, 8.59, 30.57], [2.68, 9.94, 27.92], [0.81, 7.45, 27.92], [1.28, 9.27, 25.47], [2.3, 12.97, 25.42], [1.89, 13.07, 21.93], [0.01, 11.1, 23.6], [2.64, 1.98, 33.48], [0.78, 4.48, 33.2], [0.79, 6.13, 30.63], [2.67, 3.6, 30.57], [2.68, 4.96, 27.92], [0.81, 2.47, 27.92], [0.01, 3.9, 23.92], [1.74, 5.84, 25.37], [1.85, 9.33, 21.82], [3.56, 7.51, 23.57], [2.64, 11.94, 33.48], [0.78, 14.44, 33.2], [0.79, 1.15, 30.63], [2.67, 13.57, 30.57], [2.68, 14.92, 27.92], [0.81, 12.43, 27.92], [0.32, 14.81, 23.78], [2.38, 1.7, 25.45], [1.83, 5.54, 21.91], [1.89, 1.99, 22.32]], "relaxed_positions_A": [[1.87, 1.87, 6.84], [3.73, 0.0, 8.84], [1.87, 1.87, 10.78], [0.0, 0.0, 12.69], [1.87, 1.87, 14.56], [3.74, 0.01, 16.44], [1.87, 1.84, 18.29], [0.03, 0.01, 20.24], [1.87, 5.6, 6.84], [3.73, 3.74, 8.84], [1.87, 5.6, 10.78], [0.0, 3.74, 12.69], [1.87, 5.6, 14.56], [3.74, 3.71, 16.44], [1.86, 5.58, 18.24], [3.72, 3.72, 20.16], [1.87, 9.34, 6.84], [3.73, 7.47, 8.84], [1.87, 9.34, 10.78], [0.0, 7.47, 12.69], [1.87, 9.34, 14.56], [3.73, 7.46, 16.44], [1.86, 9.34, 18.23], [3.71, 7.47, 20.1], [1.87, 13.08, 6.84], [3.73, 11.21, 8.84], [1.87, 13.08, 10.78], [0.0, 11.21, 12.69], [1.87, 13.08, 14.56], [3.73, 11.23, 16.44], [1.87, 13.12, 18.26], [3.73, 11.21, 20.11], [2.52, 6.96, 33.35], [0.65, 9.46, 33.07], [0.67, 11.11, 30.49], [2.55, 8.59, 30.43], [2.55, 9.95, 27.79], [0.68, 7.46, 27.79], [1.22, 9.25, 25.33], [2.31, 13.12, 25.27], [1.88, 13.02, 21.67], [-0.01, 11.15, 23.48], [2.52, 1.98, 33.35], [0.65, 4.48, 33.07], [0.67, 6.13, 30.49], [2.55, 3.61, 30.43], [2.55, 4.97, 27.79], [0.68, 2.47, 27.79], [0.05, 3.86, 23.55], [1.75, 5.66, 25.16], [1.84, 9.35, 21.6], [3.5, 7.51, 23.42], [2.52, 11.95, 33.35], [0.65, 14.45, 33.07], [0.67, 1.15, 30.49], [2.55, 13.57, 30.43], [2.55, 14.93, 27.79], [0.68, 12.44, 27.79], [0.35, 14.86, 23.58], [2.41, 1.82, 25.31], [1.83, 5.6, 21.61], [1.92, 1.92, 22.01]], "largest_force_eV_per_A": 0.033}, "notes_on_the_results": {"warnings": ["The interface has rearranged, moving an atom of Hg in HgIn by 3.7 Å. The work includes that, and another search could end elsewhere."]}, "run_times": ["structure search with the learned potential PET-MAD and D3 (62 atoms): 80 s on 16 vCPUs (AMD EPYC).", "r²SCAN+rVV10 relaxation of a slab in our DFT code, 5 runs (30 to 62 atoms): 26 to 279 s each on 16 vCPUs (AMD EPYC, Intel Xeon).", "r²SCAN+rVV10 single point of a slab in our DFT code, 5 runs (30 to 62 atoms): 13 to 141 s each on 16 vCPUs (AMD EPYC, Intel Xeon)."]}